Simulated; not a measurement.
{"film": "PtSi", "face": "PtSi(011)", "precursor": "Pt(CH2CHCH2)2", "co_reactants": ["SiH2I2"], "about": "A calculated cycle of thermal atomic layer deposition (ALD), in growth on one face of the film itself, so it says nothing of nucleation on another material. Its values are calculated, and use a measurement only where they say so. The precursor and the process may never have been tried, and volatility wasn't calculated. * marks an adsorbed species, (g) a gas and (s) a solid. Formulas show which atoms are joined, and no multiple bonds.", "caveat": "In rev-vdW-DF2's tests of this slab with Cl, CO and an adatom, a finer k-mesh than the energies' moved an energy of adsorption by up to 0.02 eV (1.4%), and more held layers by 0.11 eV (9.7%), where the percentages are of those energies' mean size.", "series": ["Thermal ALD on PtSi(011) with SiH2I2, in which the metal's precursor changes", "Thermal ALD on PtSi(011) from Pt(CH2CHCH2)2, in which the co-reactant changes", "Thermal ALD from Pt(CH2CHCH2)2 and SiH2I2, in which the film or its face changes"], "conditions": "Pt(CH2CHCH2)2 at 10 Pa for 2 s, then SiH2I2 at 100 Pa for 10 s, each followed by 5 s in vacuum.", "method": {"slab": "The slab was cut from the crystal at rev-vdW-DF2's lattice (a = 5.657, b = 3.626, c = 5.967 Å), and is 8.2 Å thick, with its lowest 50% of atoms held and Si outermost. In rev-vdW-DF2 it had the lowest surface energy of 37 endings of 9 low-index faces that aren't polar, each in its smallest cell, at chemical potentials midway between those of the film's equilibria with its two neighbouring solids.", "dft": "Plane-wave PAW DFT in our DFT code. Each adsorbed fragment and each step was calculated alone on a slab about 11 to 14 Å wide. Learned potentials proposed poses and paths, and rev-vdW-DF2 gave the structures and the adsorbates' harmonic vibrations. r²SCAN+rVV10, optB88-vdW and RPBE are single points on those. optB88-vdW is close kin to rev-vdW-DF2, so their agreement shows little. RPBE has no dispersion, and can leave a molecule unbound on those structures, which acts as a false barrier to its landing, so its kinetics means little for bulky precursors.", "network": "The steps were listed by rule: the loss of each ligand, the scissions of small fragments, chosen transfers of H and of ligands, and the ways to volatile products. A step outside that list may be faster. A metal complex or silane that any of our cycles doses is taken only in the pose in which it lands, even where a step makes it on the face. Some have a form that is lower by 0.2 to about 2 eV, so such a step can be far too slow. A larger ligand breaks down only by the one or two routes that a rough search with the learned potential PET-MAD found easiest, and takes H in one order. That choice matters: for one Ru precursor, adding other cycles' carbon fragments cut the growth 7 to 600 times, and the precursor's own deposition thousands of times.", "rates": "Harmonic transition-state theory, on the adsorbates' own modes less a saddle's lowest, with those under 50 cm⁻¹ raised to that, and ideal gases with their full entropy. There's no tunnelling, and equivalent paths count once. Diffusion and a molecule's landing in its adsorbed state are assumed to have no barrier. An atom joins or leaves a solid, with no barrier, as a bare adatom. On a flat face a lone one usually lies well above the solid, so the last ligand may leave more easily at a real step or island. A metal atom can also do so with one of the face's O, as at a kink, and in a further run with one halogen. Either can give etching, which may or may not be real. Where DFT's layers of a compound film's own elements, or of Al or Zn, gather into islands, atoms also pass straight between those and the solids, which can speed etching as well as growth, though a step's values are a lone adatom's. Other atoms first have to leave theirs.", "simulation": "Our own mean-field rate equations, with 15 sites a nm² and nothing fitted to measurements, ran from the clean face for up to 100 cycles. Residues can go on building up for thousands, so even a growth that isn't marked as still changing may later fall, or stop. By-products never return, one with a metal, Si or B but no C or H leaves no faster than its vapour pressure in that functional allows (where it isn't also a reactant, and the calculated solids and 100 Pa of O2 can make it up; RPBE's is often many powers of ten above the others', and can give false etching), and the face keeps its structure. In a cycle, residues stay on top and block the face, and a solid that their chemical potentials favour is only noted. The precursor was also run by itself, on the steps that all its cycles on this face share, and once more with its metal's carbides, nitrides, oxides and phosphides free to grow and one atomic layer of the film within reach. Any carbon of its own can also become graphite, with no barrier, in a third such run, and in no other. In those three its own O, and its N except on a nitride, are crowded as its other fragments are. No other solid has a surface of its own, so the model can miss the growth of an oxide that ends a real window. The cycles ended sooner only where they repeated exactly, or were very slow to integrate. Any others are marked as still changing if their deposit varied by over 5% plus 0.005 atoms a nm² in the last 30, unless they swing. A swing's mean can depend on the time steps. The metal and each calculated compound of the film's two elements can grow, with no barrier to nucleation or to mixing, though a bare metal atom reaches a compound only through its pure solid, and one atomic layer of the earlier film can react in each cycle, or in the whole of a reactant's run by itself. Many windows rest on that depth. Pt2Si3 is left out, as it's unstable to PtSi and Si at 300 °C in all four functionals. Si or B that nothing takes up stays adsorbed, so its dose limits itself by assumption. Bare foreign adatoms that are under 1e-20 a site name no solid, unless the face also holds islands of them, or bare carbon chains.", "crowding": "A fragment's binding weakens as in DFT's layers of it, or of one with the same two or more atoms other than H, and steeply beyond the densest, which a small cell can make too sharp for a large ligand. Any other, and NH3, is raised by the layer's spreading pressure times its van der Waals footprint, and if it's volatile by at most its binding. Any attraction in DFT's layers is left out, unless single atoms gather into islands. A gas with a calculated vapour pressure counts as volatile above 1e-4 Pa, a sharp switch that can itself start or stop the growth. Only this cycle's own layers lend their curves, so another cycle on this face may crowd the same fragment differently. A molecule that may lie on top of the layer takes almost no room, so one that evaporates slowly can pile up past a layer. A metal complex's saddle is raised as its reactants are, and any other by the mean of its two sides. There are no hydrogen bonds between unlike species, so NH3 and H2O are hindered too much. In 5678 of our rev-vdW-DF2 calculations of a fragment or a saddle in a layer of another, made after this rule was chosen, the mean rise was 0.52 eV, and 0.80 eV by this rule, whose mean error was 0.50 eV (77% of the rises' mean size). 40% of those layers were of O, CO, Cl or F, and 75% on pure metals. A full layer can jam, since a step's products need their whole size in it, which can give a false lack of growth. Growth can be very sensitive to those sizes: making one residue 7% smaller cut one cycle's a hundredfold, and giving fragments that differ only in H their own sizes, in place of one, moved some onsets by over 200 K, in several functionals alike. The model also assumes that H crowds only H, that bare metal atoms crowd only each other, that a co-reactant's own O, N, halogen, Si, B, Al or Zn species crowd only each other (but for O beside a halide or oxide precursor), and that all the rest crowd each other. In DFT's layers those groups do crowd each other. The assumption stands in for a real layer's defects and for reactions on top of it, so the groups' amounts can add up to more than a real face holds. One further run has a single group. Where a layer was calculated in two cells, and its lone fragment binds more strongly in the wider one than in the narrower, that gain is left out, as is any smaller repulsion."}, "checks_against_measurements": ["This model missed our pass mark against published processes (70% of each outcome right, and temperatures within 50 K, better than guessing their median and 75% in order). So did an earlier version, whose cases guided its changes. It ran at its own doses, on flat faces, and is fitted to no case, but wasn't built blind to any. Growth counted, self-limited or not, at any temperature that the paper tried, unless one foreign solid stayed favoured. The figures are rev-vdW-DF2's. Its new cases are too few for a pass. Of 6 processes that grew the metal, it grew it in 3, but all of those are just old cases with one more dose. In 6 that grew an oxide or a nitride, it grew no metal, but nothing else either. For 7 precursors, its temperatures of decomposition were a mean 219 K from the published ones (42% of the absolute temperature; +162 K with its sign), or 120 K (23%; +40 K) if their carbon can become graphite, against 85 K for guessing their median. Many of the published ones are only upper bounds, and one is disputed. On the old cases, which are no test of the changes, it grew the metal in 19 of the 24 that did (RPBE in 4, and rev-vdW-DF2 in 2 if every adsorbate crowds every other), and wrongly in 3 of the 11 that didn't. It was off by 78 K (16%; +58 K) in 18 lowest reported temperatures of growth, against 47 K for guessing, and by 267 K (50%; +255 K) in 8 of decomposition, or 126 K (24%; +37 K) with graphite, against 86 K. Temperatures outside 50 to 650 °C count as those ends, and without graphite 9 of the 15 precursors didn't decompose below 650 °C. Most of the processes that grew the metal burn the ligands of Ru, Rh or Ir, and none confirms the model's growth from a chloride, or of a silicide or an aluminide.", "Against the tabulated enthalpies of 26 whole reactions of 12 precursors (halides, carbonyls and RuO₄), for each molecule of precursor, the mean absolute error was 1.57 eV (47% of the mean size) in rev-vdW-DF2, 1.59 (47%) in r²SCAN+rVV10, 1.94 (57%) in optB88-vdW and 1.76 (52%) in RPBE. Every one was too far uphill in every method, so the methods' spread doesn't show this error. VASP repeated three of them in all but RPBE, and was a further 0.05 to 0.36 eV uphill (2% to 13% of the error). In rev-vdW-DF2, 93 differences between them of over 0.3 eV (5.1 on average) were 15% off, and 95% had the right sign. So rev-vdW-DF2 missed our pass mark (0.5 eV and 15%). For 3 that burn two precursors' ligands, the mean absolute error was 5.53 eV (8.9% of the mean size) in rev-vdW-DF2, 4.46 (7.1%) in r²SCAN+rVV10, 5.67 (9.1%) in optB88-vdW and 4.88 (7.8%) in RPBE. So rev-vdW-DF2 missed our pass mark (the same).", "Against 15 barriers of small molecules on Ru, Rh, Ir and NiAl, derived from measurements (three are those of functionals that match molecular beams, one of them RPBE), the mean absolute error was 0.41 eV (46% of the mean size) in rev-vdW-DF2, 0.50 (55%) in r²SCAN+rVV10, 0.35 (39%) in optB88-vdW and 0.16 (18%) in RPBE. On average rev-vdW-DF2 put the 7 from the gas 0.56 eV (77%) too low, the 5 splittings on the surface 0.29 eV (31%) too low and the 3 recombinations 0.28 eV (22%) too high. In rev-vdW-DF2, 29 differences between them of over 0.2 eV (0.87 on average) were 58% off, and 86% had the right sign. So rev-vdW-DF2 missed our pass mark (0.2 eV and 25%, with differences under 50% off and 85% right in sign). RPBE met it. Trends between faces are barely tested. No measured case had a halogen, a precursor or a large ligand, or was on Mo or a silicide.", "Against 9 binding energies of H, O and small molecules on Ru, Rh and Ir, derived from measurements, the mean absolute error was 0.33 eV (29% of the mean size) in rev-vdW-DF2, 0.49 (43%) in r²SCAN+rVV10, 0.33 (29%) in optB88-vdW and 0.29 (25%) in RPBE. In rev-vdW-DF2, all of them were too strong. RPBE's error is mostly that of NH₃ and two alkanes, which it binds too weakly or not at all. In rev-vdW-DF2, 7 differences between them of over 0.2 eV (0.61 on average) were 25% off, and 100% had the right sign. So rev-vdW-DF2 missed our pass mark (0.2 eV and 25%, with differences under 50% off and 85% right in sign). Trends between faces are barely tested. No measured case had a halogen, a precursor or a large ligand, or was on Mo or a compound."], "this_network": {"fragments": 56, "steps": {"with a saddle": 75, "with no saddle on their lowest proposed path": 1, "with an estimated top": 3, "dropped, since a fragment of theirs falls apart by itself": 1, "left out for want of a value": 1}, "layers": 12, "left_out": ["SiI* + H* → HI* + Si*"]}, "how_steps_are_given": "Each functional's list is the reaction energy and the barrier (electronic, in eV), and log10 of the rate constant per second at 200, 300 and 400 °C. All are for the bare face, and count from reactants that lie apart, so crowding changes them. A rate is the constant times each reactant's coverage, and a landing's is for one site at its dose's pressure. The bonds and the prefactor are rev-vdW-DF2's, and the prefactor goes with the electronic barrier at 300 °C. The lists of fastest steps rank only scissions, chosen transfers and desorption, and not additions or most other reverse steps, which may be faster.", "cycle": {"simulation": "rev-vdW-DF2's at 400 °C", "outcome": "self-limited growth, with solid C favoured", "its last cycle's balance for each Pt atom, to two figures, without traces but with side reactions, which an endless supply of gas can make huge": "Pt(CH2CHCH2)2(g) + 6.9 SiH2I2(g) → 0.97 PtSi(s) + 0.072 SiI3CH2CHCH2(g) + 1.8 CH3CHCH2(g) + 0.056 C2H4(g) + 5.8 SiI2(g) + 0.14 C2H2(g) + 5.8 H2(g) + 0.62 I2(g) + 0.49 HI(g) + 0.14 I(g)", "route": "One closed route along that cycle's net flows, for one unit of PtSi. Others run beside it, so its net reaction needn't be the balance.", "net": {"reaction": "Pt(CH2CHCH2)2(g) + SiH2I2(g) → PtSi(s) + 2 CH3CHCH2(g) + I2(g)", "electronic energy, and free energy at 200, 300 and 400 °C with each gas at 1 bar, in eV": {"rev-vdW-DF2": [-2.08, -2.72, -2.87, -3.03], "r²SCAN+rVV10": [-2.08, -2.72, -2.88, -3.03], "optB88-vdW": [-2.0, -2.64, -2.79, -2.94], "RPBE": [-1.7, -2.33, -2.49, -2.64]}, "agreement": "The functionals agree on the sign at 300 °C, where they differ by up to 0.39 eV, or 14% of its mean size.", "by_other_methods": {"about": "Enthalpy at 298 K, partly from measurement. The gases and the solid's free atoms are in each method, in Gaussians, with rev-vdW-DF2's vibrations. The atoms condense by their elements' measured enthalpies of sublimation (CRC Handbook, 2000), and a compound forms from its elements in rev-vdW-DF2. It has no spin–orbit coupling, whose lowering of a heavy atom would put deposition further downhill. No rate or simulation uses it. Against the tabulated enthalpies of 12 reductions of gaseous halides and oxides by H₂, the mean absolute error was 0.46 eV (20% of the mean size) in ωB97M-V, 0.55 (23%) in ωB97M(2) and 0.35 (15%) in CCSD(T). So ωB97M-V missed our pass mark (0.5 eV and 15%). On the 26 reactions by which the slabs' methods were checked, the mean absolute error was 0.72 eV (21% of the mean size) in ωB97M-V, 0.85 (25%) in ωB97M(2) and 0.32 (9.4%) in CCSD(T). On the 3 that burn ligands, the mean absolute error was 1.68 eV (2.7% of the mean size) in ωB97M-V, 1.68 (2.7%) in ωB97M(2) and 0.32 (2.1%) in CCSD(T) (on the 1 that gave a value). No scored case had Rh or Ir.", "enthalpy_at_25_°C_eV": {"CCSD(T)": -2.05, "ωB97M-V": -2.31, "ωB97M(2)": -1.83}}}, "doses": [{"dose": "Pt(CH2CHCH2)2", "sum": "Pt(CH2CHCH2)2(g) + 17/6 Si* → 1/6 Pt6Si5(s) + 2 SiCH2CHCH2*", "steps": [{"step": "Pt(CH2CHCH2)2(g) → Pt(CH2CHCH2)2*", "rev-vdW-DF2": [-3.88, 0.0, 3.7, 3.6, 3.6], "r²SCAN+rVV10": [-4.45, 0.0, 3.7, 3.6, 3.6], "optB88-vdW": [-3.94, 0.0, 3.7, 3.6, 3.6], "RPBE": [-2.41, 0.0, 3.7, 3.6, 3.6]}, {"step": "Pt(CH2CHCH2)2* → Pt(CH2CHCH2)* + CH2CHCH2*", "rev-vdW-DF2": [-0.12, 0.56, 7.4, 8.4, 9.1], "r²SCAN+rVV10": [-0.24, 0.57, 7.3, 8.3, 9.0], "optB88-vdW": [0.02, 0.51, 7.9, 8.8, 9.5], "RPBE": [0.0, 0.4, 9.1, 9.9, 10.4], "bonds_at_the_saddle": "Pt–C 3.05 Å", "log10_prefactor": 13.3}, {"step": "Pt(CH2CHCH2)* → Pt* + CH2CHCH2*", "rev-vdW-DF2": [0.33, 0.5, 7.4, 8.3, 8.9], "r²SCAN+rVV10": [0.31, 0.51, 7.2, 8.1, 8.7], "optB88-vdW": [0.36, 0.52, 7.2, 8.1, 8.7], "RPBE": [0.4, 0.54, 6.9, 7.9, 8.5], "bonds_at_the_saddle": "Pt–C 2.71 Å", "log10_prefactor": 12.6}, {"step": "Pt* → Pt(s)", "reaction_energy_eV": {"rev-vdW-DF2": -0.51, "r²SCAN+rVV10": -0.51, "optB88-vdW": -0.49, "RPBE": -0.42}}, {"step": "CH2CHCH2* + Si* → SiCH2CHCH2*", "times": "2", "rev-vdW-DF2": [-0.21, 0.48, 8.0, 8.9, 9.6], "r²SCAN+rVV10": [-0.07, 0.61, 6.7, 7.9, 8.7], "optB88-vdW": [-0.23, 0.4, 8.9, 9.7, 10.3], "RPBE": [-0.25, 0.36, 9.3, 10.0, 10.5], "bonds_at_the_saddle": "C–Si 2.29 Å", "log10_prefactor": 13.2}, {"step": "Pt(s) + Si* → PtSi(s)", "reaction_energy_eV": {"rev-vdW-DF2": -1.54, "r²SCAN+rVV10": -1.6, "optB88-vdW": -1.52, "RPBE": -1.53}}, {"step": "6 PtSi(s) → Pt6Si5(s) + Si*", "times": "1/6", "reaction_energy_eV": {"rev-vdW-DF2": 0.8, "r²SCAN+rVV10": 0.7, "optB88-vdW": 0.73, "RPBE": 0.7}}]}, {"dose": "SiH2I2", "sum": "1/6 Pt6Si5(s) + 2 SiCH2CHCH2* + SiH2I2(g) → PtSi(s) + 2 CH3CHCH2(g) + I2(g) + 17/6 Si*", "steps": [{"step": "SiCH2CHCH2* → CH2CHCH2* + Si*", "times": "2", "rev-vdW-DF2": [0.21, 0.7, 6.4, 7.7, 8.6], "r²SCAN+rVV10": [0.07, 0.67, 6.6, 7.9, 8.8], "optB88-vdW": [0.23, 0.63, 7.2, 8.3, 9.2], "RPBE": [0.25, 0.61, 7.3, 8.5, 9.3], "bonds_at_the_saddle": "C–Si 2.29 Å", "log10_prefactor": 13.8}, {"step": "SiH2I2(g) → SiH2I2*", "rev-vdW-DF2": [-0.58, 0.0, 4.7, 4.6, 4.6], "r²SCAN+rVV10": [-0.65, 0.0, 4.7, 4.6, 4.6], "optB88-vdW": [-0.67, 0.0, 4.7, 4.6, 4.6], "RPBE": [0.29, 0.29, -2.8, -2.0, -1.4]}, {"step": "SiH2I2* → SiH2I* + I*", "rev-vdW-DF2": [-1.48, 0.1, 11.9, 12.0, 12.1], "r²SCAN+rVV10": [-1.73, 0.08, 12.0, 12.1, 12.2], "optB88-vdW": [-1.43, 0.15, 11.3, 11.5, 11.7], "RPBE": [-1.57, 0.14, 11.4, 11.6, 11.8], "bonds_at_the_saddle": "Si–I 2.72 Å", "log10_prefactor": 12.8}, {"step": "SiH2I* → SiH2* + I*", "rev-vdW-DF2": [-0.34, 0.21, 10.4, 10.7, 11.0], "r²SCAN+rVV10": [-0.45, 0.31, 9.3, 9.9, 10.3], "optB88-vdW": [-0.3, 0.27, 9.8, 10.2, 10.6], "RPBE": [-0.16, 0.5, 7.3, 8.2, 8.9], "bonds_at_the_saddle": "Si–I 2.94 Å", "log10_prefactor": 12.6}, {"step": "SiH2* → SiH* + H*", "rev-vdW-DF2": [-0.39, 0.61, 7.3, 8.3, 9.0], "r²SCAN+rVV10": [-0.42, 0.65, 6.9, 8.0, 8.7], "optB88-vdW": [-0.35, 0.68, 6.6, 7.7, 8.5], "RPBE": [-0.4, 0.62, 7.3, 8.3, 9.0], "bonds_at_the_saddle": "Si–H 1.89 Å", "log10_prefactor": 13.7}, {"step": "SiH* → Si* + H*", "rev-vdW-DF2": [-0.32, 0.44, 9.1, 9.8, 10.3], "r²SCAN+rVV10": [-0.53, 0.49, 8.6, 9.4, 9.9], "optB88-vdW": [-0.29, 0.46, 8.8, 9.6, 10.1], "RPBE": [-0.44, 0.46, 8.8, 9.6, 10.1], "bonds_at_the_saddle": "Si–H 1.93 Å", "log10_prefactor": 13.6}, {"step": "CH2CHCH2* + H* → CH3CHCH2*", "times": "2", "note": "Its lowest proposed path had no saddle. Any further barrier is the height of a pose on that path over the lowest one.", "rev-vdW-DF2": [0.04, 1.15, 1.0, 3.2, 4.7], "r²SCAN+rVV10": [0.19, 1.4, -1.7, 1.0, 2.8], "optB88-vdW": [-0.03, 1.09, 1.6, 3.6, 5.1], "RPBE": [-0.14, 0.97, 2.9, 4.8, 6.1], "log10_prefactor": 13.2}, {"step": "CH3CHCH2* → CH3CHCH2(g)", "times": "2", "rev-vdW-DF2": [1.72, 1.72, 0.3, 3.3, 5.4], "r²SCAN+rVV10": [2.05, 2.05, -3.2, 0.4, 3.0], "optB88-vdW": [1.71, 1.71, 0.4, 3.5, 5.6], "RPBE": [1.1, 1.1, 7.0, 8.9, 10.2], "log10_prefactor": 18.5}, {"step": "Pt6Si5(s) + Si* → 6 PtSi(s)", "times": "1/6", "reaction_energy_eV": {"rev-vdW-DF2": -0.8, "r²SCAN+rVV10": -0.7, "optB88-vdW": -0.73, "RPBE": -0.7}}, {"step": "2 I* → I2(g)", "note": "No minimum was found for I2*, whose pieces stand for it.", "rev-vdW-DF2": [3.22, 3.22, -18.0, -12.2, -8.1], "r²SCAN+rVV10": [3.68, 3.68, -23.0, -16.3, -11.6], "optB88-vdW": [3.24, 3.24, -18.3, -12.4, -8.3], "RPBE": [2.63, 2.63, -11.8, -7.1, -3.8], "log10_prefactor": 16.1}]}]}, "competing_reactions": {"fastest_steps_of_each_reactant_and_ligand": {"Pt(CH2CHCH2)2*": [{"step": "Pt(CH2CHCH2)2* → Pt(CH2CHCH2)* + CH2CHCH2*", "values": "as above"}, {"step": "Pt(CH2CHCH2)2* → Pt(CH2CHCH2)(CH2CHCH)* + H*", "rev-vdW-DF2": [-0.28, 0.97, 3.6, 5.2, 6.3], "r²SCAN+rVV10": [-0.48, 1.0, 3.3, 4.9, 6.0], "optB88-vdW": [-0.22, 1.03, 3.0, 4.6, 5.8], "RPBE": [-0.2, 0.95, 3.9, 5.4, 6.4], "bonds_at_the_saddle": "C–H 1.72 Å", "log10_prefactor": 13.7}, {"step": "Pt(CH2CHCH2)2* + H* → Pt(CH2CHCH2)* + CH3CHCH2*", "note": "Its top is the highest of several saddles.", "rev-vdW-DF2": [-0.08, -6.2, -2.9, -0.6], "r²SCAN+rVV10": [-0.05, 2.05, -8.1, -4.5, -1.9], "optB88-vdW": [-0.01, 1.9, -6.5, -3.1, -0.8], "RPBE": [-0.14, 1.94, -6.9, -3.5, -1.0], "bonds_at_the_saddle": "Pt–C 2.31 Å, C–H 1.50 Å", "log10_prefactor": 13.6}, {"step": "Pt(CH2CHCH2)2* → Pt(CH2CHCH2)2(g)", "rev-vdW-DF2": [3.88, 3.88, -22.7, -15.7, -10.8], "r²SCAN+rVV10": [4.45, 4.45, -28.8, -20.7, -15.0], "optB88-vdW": [3.94, 3.94, -23.3, -16.2, -11.2], "RPBE": [2.41, 2.41, -7.1, -2.8, 0.2], "log10_prefactor": 18.4}], "SiH2I2*": [{"step": "SiH2I2* → SiH2I2(g)", "rev-vdW-DF2": [0.58, 0.58, 11.2, 12.1, 12.7], "r²SCAN+rVV10": [0.65, 0.65, 10.5, 11.5, 12.2], "optB88-vdW": [0.67, 0.67, 10.3, 11.3, 12.0], "RPBE": [-0.29, 0.0, 13.0, 13.1, 13.1], "log10_prefactor": 17.2}, {"step": "SiH2I2* → SiH2I* + I*", "values": "as above"}, {"step": "SiH2I2* → SiHI2* + H*", "rev-vdW-DF2": [-1.37, 0.34, 9.9, 10.3, 10.7], "r²SCAN+rVV10": [-1.63, 0.34, 9.8, 10.3, 10.6], "optB88-vdW": [-1.33, 0.46, 8.6, 9.3, 9.8], "RPBE": [-1.51, 0.47, 8.4, 9.1, 9.6], "bonds_at_the_saddle": "Si–H 1.76 Å", "log10_prefactor": 13.3}], "CH2CHCH2*": [{"step": "CH2CHCH2* → CH2CHCH* + H*", "rev-vdW-DF2": [-0.36, 1.1, 3.0, 4.8, 6.1], "r²SCAN+rVV10": [-0.49, 1.17, 2.3, 4.2, 5.6], "optB88-vdW": [-0.44, 1.1, 3.1, 4.9, 6.1], "RPBE": [-0.53, 1.05, 3.6, 5.3, 6.5], "bonds_at_the_saddle": "C–H 1.41 Å", "log10_prefactor": 14.5}, {"step": "CH2CHCH2* → CH2CH* + CH2*", "rev-vdW-DF2": [0.85, 2.09, -7.3, -3.5, -0.8], "r²SCAN+rVV10": [0.88, 2.06, -6.9, -3.2, -0.5], "optB88-vdW": [0.74, 1.95, -5.8, -2.3, 0.2], "RPBE": [0.71, 1.87, -4.9, -1.5, 0.9], "bonds_at_the_saddle": "C–C 2.19 Å", "log10_prefactor": 14.9}]}, "the_precursor_alone": {"about": "One dose and purge of the precursor on the clean face at 400 °C, in rev-vdW-DF2's simulation.", "gases_given_off_less_taken_up_per_nm2": {"Pt(CH2CHCH2)2(g)": -4.4, "CH3CHCH2(g)": 2.2, "H2(g)": 1.5, "C2H2(g)": 0.0093, "C2H4(g)": 0.0067}, "left_on_each_nm2": {"CH2CHCH*": 5.1, "SiCH2CHCH2*": 1.6, "Pt*": 0.095}, "one_of_its_routes": "PtSi(s) + Pt(CH2CHCH2)2(g) → Pt2Si(s) + CH3CHCH2(g) + CH2CHCH*", "steps": [{"step": "Pt(CH2CHCH2)2(g) → Pt(CH2CHCH2)2*", "values": "as above"}, {"step": "Pt(CH2CHCH2)2* → Pt(CH2CHCH2)* + CH2CHCH2*", "values": "as above"}, {"step": "Pt(CH2CHCH2)* → Pt* + CH2CHCH2*", "values": "as above"}, {"step": "CH2CHCH2* → CH2CHCH* + H*", "values": "as above"}, {"step": "CH2CHCH2* + H* → CH3CHCH2*", "values": "as above"}, {"step": "CH3CHCH2* → CH3CHCH2(g)", "values": "as above"}, {"step": "Pt* → Pt(s)", "values": "as above"}, {"step": "2 PtSi(s) → Pt2Si(s) + Si*", "reaction_energy_eV": {"rev-vdW-DF2": 0.81, "r²SCAN+rVV10": 0.72, "optB88-vdW": 0.77, "RPBE": 0.7}}, {"step": "Pt(s) + Si* → PtSi(s)", "values": "as above"}]}, "by_thermodynamics": {"about": "Each reactant's most favourable overall reaction by itself or with the film, whatever its rate, among the calculated solids and this network's gases, by rev-vdW-DF2's free energy at 300 °C.", "Pt(CH2CHCH2)2": {"reaction": "PtSi(s) + Pt(CH2CHCH2)2(g) → Pt2Si(s) + 7/2 C(s) + 5/2 CH4(g)", "electronic energy, and free energy at 200, 300 and 400 °C with each gas at 1 bar, in eV": {"rev-vdW-DF2": [-4.88, -5.68, -5.83, -5.97], "r²SCAN+rVV10": [-5.2, -5.99, -6.15, -6.29], "optB88-vdW": [-4.94, -5.74, -5.89, -6.04], "RPBE": [-4.13, -4.93, -5.08, -5.23]}, "agreement": "The functionals agree on the sign at 300 °C, where they differ by up to 1.07 eV, or 19% of its mean size."}, "SiH2I2": {"reaction": "SiH2I2(g) → 1/2 Si(s) + 1/2 SiI4(g) + H2(g)", "electronic energy, and free energy at 200, 300 and 400 °C with each gas at 1 bar, in eV": {"rev-vdW-DF2": [-0.11, -0.29, -0.32, -0.35], "r²SCAN+rVV10": [-0.06, -0.24, -0.27, -0.3], "optB88-vdW": [-0.1, -0.27, -0.3, -0.34], "RPBE": [0.06, -0.11, -0.14, -0.17]}, "agreement": "The functionals agree on the sign at 300 °C, where they differ by up to 0.18 eV, or 70% of its mean size."}}, "decomposition_in_the_gas": {"method": "Single points in Gaussian bases in our DFT code, on PBE0-D3(BJ) structures, for the single steps that a search with the learned potential OrbMol-v2 found likeliest. Saddles have transition-state theory's rates, and bonds that break without one a ceiling, from rejoining at every collision. The rates are for 10 Pa of the vapour in 100 Pa of N2, and are forward ones alone, so less is lost where the products rejoin. Surfaces, chains and routes of several steps aren't counted, and can be far faster. Against 5 measured rates of silanes' and aluminium alkyls' eliminations at high pressure, the rates were off by a mean factor of 18.1 in ωB97M-V, 19.8 in PBE0-D3(BJ) and 86.0 in r²SCAN-D4. As free-energy barriers, in ωB97M-V, 8 differences between them of over 0.2 eV (0.68 on average) were 29% off, and 100% had the right sign. So ωB97M-V missed our pass mark (tenfold, with differences under 50% off and 85% right in sign). No transition metal's rate was checked, nor the slowing at low pressure. These rates aren't in the simulation.", "Pt(CH2CHCH2)2": {"fastest_at_400_°C": "Pt(CH2CHCH2)2 → PtH(CH2CHCH2) + CH2CCH2", "log10 of a ceiling on the calculated channels' forward rate per second at 200, 300 and 400 °C": {"ωB97M-V": [-9.5, -4.4, -0.8], "PBE0-D3(BJ)": [-10.9, -5.5, -1.8], "r²SCAN-D4": [-9.6, -4.4, -0.8], "ωB97M(2)": [-11.7, -6.2, -2.3], "CCSD(T)": [-9.8, -4.7, -1.0]}}, "SiH2I2": {"fastest_at_400_°C": "SiH2I2 → SiHI + HI", "log10 of the calculated channels' forward rate per second at 200, 300 and 400 °C": {"ωB97M-V": [-13.2, -8.7, -5.7], "PBE0-D3(BJ)": [-14.2, -9.5, -6.2], "r²SCAN-D4": [-14.1, -9.3, -6.1], "ωB97M(2)": [-13.8, -9.3, -6.1], "CCSD(T)": [-13.5, -9.0, -5.8]}}}}, "simulated_growth": {"about": "Simulated every 25 °C. Growth is the metal's atoms a nm² in the last cycle, and counts from 0.15. It's unlimited, as in chemical vapour deposition, if it's over 30 or if a dose of the precursor by itself still deposits over a quarter as much after 200 to 1,900 s of it, on the shared steps, which lack any traps or routes that this cycle's add. That deposit may then still be changing, by tenfold or more. What one reactant deposits otherwise is named at about that share, and etching is a net loss of the metal. Such rates assume an endless supply of gas. Self-limited growth needn't be saturated, since the cycle may clear the residues that stop a reactant by itself. A window is where growth is self-limited, the metal's share of the deposit is within 9 at.% of the film's, the precursor doesn't go on depositing with its residues, and no foreign solid is named. One is named only if it's favoured at the end of every dose (in unlimited growth, of the precursor's), among the elements and the incomplete set of compounds, nearly all binary, that were calculated. The face also has to hold over one atom a nm² of each of its foreign elements, even if only in whole ligands, so a solid may be favoured within a window too. Of several, the one that gains most for each of its atoms is named, though another may be more stable. All four functionals put every checked deposition from a halide, a carbonyl or RuO4 too far uphill, by about half of its enthalpy's mean size, so a lack of growth, or etching, may be false even where they agree.", "doubt": "Any metal from the precursor by itself grows at this compound face's rates, though it would soon cover the face, so such growth may be false. The precursor's carbon has no sink in the model's main runs, so any that stays shuts the face, and limits the growth by assumption. A lack of deposition by the precursor alone, or a window's upper end, is therefore no sign that it's stable. In the other limit, if its carbon can also become graphite with no barrier, which may be too easy, the precursor alone first goes on depositing at 450 °C in rev-vdW-DF2. Only bare C atoms and chains become graphite, so any other fragments can jam the face, and delay that by over 100 K. ", "rev-vdW-DF2": {"outcomes": {"50 to 200 °C": "no growth of PtSi", "225 to 350 °C": "no growth of PtSi, with solid C favoured", "375 to 450 °C": "self-limited growth, with solid C favoured", "475 to 650 °C": "unlimited growth, with solid C favoured"}, "°C": [100, 150, 200, 250, 300, 350, 400], "Pt in a cycle": [0, 0, 0.0053, 0.006, 0.044, 0.12, 0.39], "Si in a cycle": [0, 0, 0, 0.0084, 0.044, 0.12, 0.38], "Pt from the precursor alone, with no sink for its carbon": [0, 0, 0, 0, 0, 0, 0.0081], "Pt from the precursor alone, if its residues can form solids, and its carbon graphite, with no barrier": [0, 0, 0, 0, 0, 0, 0.012], "still_changing_in_the_last_cycle": "50 °C", "C left in broken ligands by its first dose": [19, 20, 21, 22, 20, 20, 20], "at_350_°C_where_the_cycles_give_no_growth": {"left_on_each_nm2": {"CH2CHCH*": 5.1, "I*": 3.6, "SiCH2CHCH2*": 0.92, "H*": 0.21}, "most_limiting_step": "SiH2I2* → SiH2I* + I*, in the dose and purge of SiH2I2. Its barrier on the bare face is 0.10 eV. Made ten times faster both ways, it raises the growth a few cycles later from 0.12 to 0.36, the most of 17 tried that pile up no residue. Over the last 20 of 200 more cycles the mean growth is 0.35 with that haste, and 0.12 without."}}, "r²SCAN+rVV10": {"outcomes": {"50 to 250 °C": "no growth of PtSi", "275 to 450 °C": "no growth of PtSi, with solid C favoured", "475 to 650 °C": "unlimited growth, with solid C favoured"}, "°C": [100, 150, 200, 250, 300, 350, 400], "Pt in a cycle": [0, 0, 0, 0, 0, 0.02, 0.041], "Si in a cycle": [0, 0, 0, 0, 0, 0.021, 0.041], "Pt from the precursor alone, with no sink for its carbon": [0, 0, 0, 0, 0, 0, 0], "Pt from the precursor alone, if its residues can form solids, and its carbon graphite, with no barrier": [0, 0, 0, 0, 0, 0, 0], "still_changing_in_the_last_cycle": "400 to 425 °C", "C left in broken ligands by its first dose": [20, 22, 22, 23, 22, 21, 21], "at_400_°C_where_the_cycles_give_no_growth": {"left_on_each_nm2": {"CH2CHCH*": 5.1, "SiCH2CHCH2*": 2.4, "I*": 1.3, "H*": 0.32}, "most_limiting_step": "CH2CHCH2* + H* → CH3CHCH2*, in the dose and purge of SiH2I2. Its barrier on the bare face is 1.40 eV. Made ten times faster both ways, it raises the growth a few cycles later from 0.037 to 0.073, the most of 2 tried that pile up no residue. Over the last 20 of 200 more cycles the mean growth is 0.12 with that haste, and 0.0078 without."}}, "optB88-vdW": {"outcomes": {"50 to 225 °C": "no growth of PtSi", "250 to 350 °C": "no growth of PtSi, with solid C favoured", "375 to 475 °C": "self-limited growth, with solid C favoured", "500 to 650 °C": "unlimited growth, with solid C favoured"}, "°C": [100, 150, 200, 250, 300, 350, 400], "Pt in a cycle": [0, 0, 0, 0, 0.033, 0.11, 0.32], "Si in a cycle": [0, 0, 0, 0, 0.033, 0.11, 0.32], "Pt from the precursor alone, with no sink for its carbon": [0, 0, 0, 0, 0, 0, 0], "Pt from the precursor alone, if its residues can form solids, and its carbon graphite, with no barrier": [0, 0, 0, 0, 0, 0, 0], "still_changing_in_the_last_cycle": "50 °C", "C left in broken ligands by its first dose": [21, 22, 23, 22, 20, 20, 20], "at_350_°C_where_the_cycles_give_no_growth": {"left_on_each_nm2": {"CH2CHCH*": 5.1, "I*": 5.0, "H*": 0.38, "Si*": 0.11}, "most_limiting_step": "SiH2I2* → SiH2I* + I*, in the dose and purge of SiH2I2. Its barrier on the bare face is 0.15 eV. Made ten times faster both ways, it raises the growth a few cycles later from 0.11 to 0.24, the most of 20 tried that pile up no residue. Over the last 20 of 200 more cycles the mean growth is 0.24 with that haste, and 0.11 without."}}, "RPBE": {"outcomes": {"50 to 225 °C": "no growth of PtSi", "250 to 425 °C": "no growth of PtSi, with solid C favoured", "450 °C": "self-limited growth, with solid C favoured", "475 °C": "unlimited growth, with solid C favoured", "500 to 650 °C": "unlimited growth, off the film's composition, with solid C favoured"}, "°C": [100, 150, 200, 250, 300, 350, 400], "Pt in a cycle": [0, 0, 0, 0, 0, 0.0054, 0.034], "Si in a cycle": [0, 0, 0, 0.0066, 0.0073, 0.0098, 0.034], "Pt from the precursor alone, with no sink for its carbon": [0, 0, 0, 0, 0, 0, 0], "Pt from the precursor alone, if its residues can form solids, and its carbon graphite, with no barrier": [0, 0, 0, 0, 0, 0, 0], "C left in broken ligands by its first dose": [22, 23, 21, 19, 15, 15, 15], "at_400_°C_where_the_cycles_give_no_growth": {"left_on_each_nm2": {"CH2CHCH*": 5.1, "I*": 2.0, "SiCH2CHCH2*": 0.099, "Si*": 0.075}, "most_limiting_step": "SiH2I2* → SiH2I* + I*, in the dose and purge of SiH2I2. Its barrier on the bare face is 0.14 eV. Made ten times faster both ways, it raises the growth a few cycles later from 0.034 to 0.11, the most of 17 tried that pile up no residue. Over the last 20 of 200 more cycles the mean growth is 0.11 with that haste, and 0.034 without."}}, "rev-vdW-DF2, if every adsorbate crowds every other": {"50 to 300 °C": "no growth of PtSi", "325 to 500 °C": "no growth of PtSi, with solid C favoured", "525 °C": "self-limited growth, with solid C favoured; a dose converts or removes nearly all of the main solid within reach, so the amounts may depend on that assumed depth", "550 °C": "self-limited growth", "575 to 650 °C": "unlimited growth, with solid C favoured"}, "rev-vdW-DF2, if a metal atom can join or leave the film with one halogen, as at a kink": {"50 to 200 °C": "no growth of PtSi", "225 to 350 °C": "no growth of PtSi, with solid C favoured", "375 to 450 °C": "self-limited growth, with solid C favoured", "475 to 650 °C": "unlimited growth, with solid C favoured"}}, "one_simulated_cycle": {"about": "Cycle 100 of rev-vdW-DF2's simulation at 400 °C, on each nm². Only the largest amounts are given.", "doses": [{"dose": "Pt(CH2CHCH2)2", "gases_given_off_less_taken_up": {"Pt(CH2CHCH2)2(g)": -0.39, "SiI2(g)": 0.096, "I2(g)": 0.082, "CH3CHCH2(g)": 0.045, "C2H2(g)": 0.014, "H2(g)": 0.014, "I(g)": 0.014}, "left_after_its_purge": {"CH2CHCH*": 5.1, "I*": 3.5, "SiCH2CHCH2*": 1.1}, "change_in_solids": {"PtSi(s)": -0.57, "Pt6Si5(s)": 0.16}}, {"dose": "SiH2I2", "gases_given_off_less_taken_up": {"SiH2I2(g)": -2.6, "H2(g)": 2.2, "SiI2(g)": 2.1, "CH3CHCH2(g)": 0.64, "HI(g)": 0.18, "I2(g)": 0.16, "C2H2(g)": 0.041}, "left_after_its_purge": {"CH2CHCH*": 5.1, "I*": 3.9, "Si*": 1.0, "SiCH2CHCH2*": 0.41, "H*": 0.055}, "change_in_solids": {"PtSi(s)": 0.94, "Pt6Si5(s)": -0.15}}]}, "simulated_window_up_to_400_°C": {"rev-vdW-DF2": "none", "r²SCAN+rVV10": "none", "optB88-vdW": "none", "RPBE": "none", "agreement": "No functional has one.", "rev-vdW-DF2, if every adsorbate crowds every other": "none", "rev-vdW-DF2, if the steps whose tops weren't found have no barrier": "none", "rev-vdW-DF2, if a metal atom can join or leave the film with one halogen, as at a kink": "none", "self-limited growth, without the window's other conditions": {"rev-vdW-DF2": "375 to 400 °C", "r²SCAN+rVV10": "none", "optB88-vdW": "375 to 400 °C", "RPBE": "none"}}}